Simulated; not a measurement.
{"formula": "BaRh3", "space_group": "R-3m", "property": "optical response and colour of a metal", "method": {"name": "r²SCAN", "program": "dft", "known_error": "In our tests on 21 metals, its reflectance near 633 nm missed the measured one by 4 percentage points in the median, but by 19 to 28 in copper, TiN and AuAl₂, and in an earlier test by 38 in VN."}, "notes": ["The spectrum is that of independent particles, without local fields or spin–orbit coupling. The free electrons' damping isn't calculated, but taken as 0.1 eV. The transitions between bands are smeared by 0.1 eV, and their lifetimes, which would smooth peaks and dips, are left out.", "A reflectance is a flat surface's at normal incidence, and the colour is that of its mirror reflection in daylight. They and ε are means over polarisations. The film is free-standing and has that mean ε, and the sunlight is AM1.5G. The sphere is far smaller than the wavelength, and a value for a range is a mean over photon energy.", "The lowest plasmon is taken as the first energy at which ε₁ rises through zero with an ε₂ under 2, or under 5 if that zero is sharp. The strongest peak of energy loss can lie far higher. Over 8 eV ε₁ often grazes zero, so the plasmon can be many eV wide, and another zero could have counted. Its energy hasn't been tested against measurement."], "structure": {"cell": {"a": 5.514, "c": 26.433}, "sites": [["Ba", "3a", 0, 0, 0], ["Ba", "6c", 0, 0, 0.1405], ["Rh", "3b", 0, 0, 0.5], ["Rh", "6c", 0, 0, 0.3301], ["Rh", "18h", 0.16, 0.84, 0.4113]], "relaxed_in": "r²SCAN", "starting_structure": "a calculated one from the Alexandria database"}, "values": {"unscreened_plasma_energy_of_free_electrons_eV": 3.0, "least_unscreened_plasma_energy_over_polarisations_eV": 1.99, "polarisation_of_plasmon_and_onset": "across c", "lowest_plasmon_eV": 10.66, "interband_onset_eV": null, "reflectance_percent": {"450 nm": 57, "550 nm": 61, "633 nm": 61, "650 nm": 62}, "permittivity_at_633_nm": {"ε1": -6.4, "ε2": 22}, "interband_ε2": {"0.5 eV": 135, "0.75 eV": 63, "1 eV": 49, "1.25 eV": 40, "1.5 eV": 31, "2 eV": 22, "3 eV": 13, "5 eV": 6.8}, "plasmonic_quality_−ε1/ε2_at_633_nm": 0.29, "colour_CIELAB": {"L*": 82, "a*": 0, "b*": 4, "C*": 4}, "sunlight_absorbed_by_an_opaque_piece_percent": 35, "daylight_through_a_10_nm_film_percent": 21, "width_of_hyperbolic_range_eV": 0.0, "absorption_of_a_small_sphere_in_water_um2_per_um3": {"400 to 700 nm": 16, "700 to 1350 nm": 4.0}, "mean_interband_ε2_from_800_to_2500_nm": 55}, "ground_state": {"method": "r²SCAN", "program": "dft", "energy_above_hull_meV_per_atom": 73, "magnetic_order": "none"}, "notes_on_the_results": {"notes": ["The free electrons' plasma energy is 3.00 eV (3.4 across c and 2.0 along c). The plasmon is given for light polarised across c, where the crystal conducts best. With the transitions between bands, the lowest plasmon lies at 10.66 eV, where that polarisation's ε₁ rises through zero and ε₂, with the free electrons' part, is 1.5.", "For light polarised across c, the ε₂ of the transitions between bands is already over 1 at 0.3 eV, the lowest energy that is looked at, so no onset is given. A clear window, in which it stays under 1 just above the plasmon, is looked for only where the plasmon lies under 5 eV.", "At 633 nm, depending on the polarisation, it reflects 60% across c and 64% along c, a contrast of 4 points.", "The absorption of a small sphere of it in water has no strong, clear peak between 0.5 and 5 eV, but rises to 80 μm² per μm³ by 5 eV. The sphere's plasmon needs ε₁ near −3.5 and a small ε₂.", "From 0.3 eV, the lowest energy that is looked at, to 0.42 eV, ε₁ is negative for one polarisation and positive for another. But to count as hyperbolic it has to be larger in size than ε₂ in both, and no such range is 0.05 eV wide. Within that stretch it comes nearest at 0.30 eV, where ε is −70 + 228i across c and 36 + 236i along c."]}, "run_times": {"this_property": ["r²SCAN single point with independent-particle optics (12 atoms, 256 k-points, 221 bands, k·p interpolation between the k-points): 2.3 min on 4 vCPUs (Intel Xeon)."]}}